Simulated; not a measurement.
{"film": "hydrogenated amorphous silicon carbonitride (SiCN:H) with 21% H", "guest": "Ti", "charge": "+1", "method": "Plane-wave PAW DFT in our DFT code, at Γ, in fixed periodic cells with one added atom of the guest. Many starts were proposed by a learned potential, and r²SCAN found every structure here, with a cutoff of 330 eV, coarse grids and a held total spin. Energies are single points at those structures, with a free spin and the program's search for lower electronic states, in r²SCAN, r²SCAN+rVV10 and PBEsol at 570 eV, and in HSE06 and DD-PBE0 at 510 eV. (The cutoffs are smooth, and the program's warnings quote their upper ends, 10% higher.) Another method may prefer another site, spin or path than r²SCAN's. DD-PBE0 is PBE0 with 1/ε∞ of exact exchange, here 0.23. A full shell with a wide gap was tested for a magnetic state only in r²SCAN. There is no spin–orbit coupling, and no thermal or zero-point term. A cell's highest filled and lowest empty Kohn–Sham levels are given where they lie at the guest, shifted for its images, which can put them outside the gap.", "cells": "The film is modelled by 5 periodic cells, with no surface, which were chosen from 12 for a low energy and a wide gap. Each was built from chosen groups, with no dangling bond, by Wooten, Winer and Weaire's bond switching on our own rough springs, at a chosen 2.35 g/cm³, so its chemistry is assumed, and a deposited film has more defects. The learned potential PET-MAD-S 1.6 then relaxed each, with or without a brief anneal, and kept whichever of 60 or more local disturbances lowered it, and r²SCAN+rVV10 relaxed it to zero stress. This record uses 2 of them. Once relaxed, the first has one twofold N.", "check_against_measurements": "This film and charge haven't been checked. In the method's main check, which it missed, singly charged ions' barriers in SiO₂ and As₂Se₃ were about a quarter too low. Six looser comparisons were from 56% too low to 31% too high, and four disputed or doubtful measurements were missed by factors of 2 to 9.", "known_errors": "Cells' barriers scatter by a median 21% of their mean. A missed chain leaves a barrier too high, and a missed site too low. Searched twice as hard from another seed, 11 barriers under 2.8 eV moved by a mean of 7% (37% at worst). Higher ones are usually too high: 11 moved by a mean of 12% (39% at worst), mostly downwards. The RPA, at r²SCAN's structures, differed from 113 full shells' barriers by a mean of 4%, and VASP's r²SCAN from 14 barriers by 1%. In cells four times as large, 9 barriers at charge +1 moved by a mean of 1.4%, and 3 other saddles weren't found again. Real films have rarer and deeper traps, and other defects, than a few small cells do.", "film_alone": {"atoms_in_a_cell": {"Si": 46, "N": 32, "C": 26, "H": 28}, "density_g_per_cm3": 2.51, "r²SCAN_permittivity_at_Γ_as_a_median_of_three_cells": {"static": 7.48, "optical": 4.29}, "gap_at_Γ_eV": {"r²SCAN": 3.16, "r²SCAN+rVV10": 3.14, "PBEsol": 2.68, "HSE06": 3.91, "DD-PBE0": 4.5}, "flaws_summed_over_these_cells": {"N with 2 bonds": 1, "C with 5 bonds": 1, "Si with 5 bonds": 1, "N with 4 bonds": 1}}, "definitions": "A cell's barrier is the highest top on the lowest chain of hops found that takes the guest from its lowest site to a site at least 10 Å away, and counts from the lowest site. The search, in r²SCAN, pulled the guest from the low sites in many directions, ran elastic bands between some of them, converged the saddles that mattered, and relaxed to both sides of each. The other methods were run only at the first site and r²SCAN's one or two highest tops, so they can miss their own highest. It's that atom's own barrier, with no field and no other defect. The charge is the whole cell's, and the barrier has no correction for its images. The film's strain energy is that of its atoms as they stand, with the guest taken away, over the untouched film. Its lasting change compares the last site with the first, each emptied and relaxed. Two of the film's atoms count as bonded up to 0.33 Å over their covalent radii's sum, unless both are Si, Ge, B or P and they share two or more N, O or C neighbours. A bond is listed as broken or made only if their distance also changes by over 0.5 Å, and a metal's contacts with metals, Si or Ge aren't listed.", "this_charge's_mean_energy_over_the_stablest_at_mid-gap_eV": {"r²SCAN": 0.79, "HSE06": 0.55}, "methods_spread_percent_of_r²SCAN's": 3, "methods_agree_on_the_cells'_order": true, "by_cell": {"cell 1": {"search": "12 paths that a learned potential proposed, 745 pulls (312 of them drawing together atoms of the film that had lost a bond) and 25 bands met 352 sites and 97 converged saddles, in 37,762 force calls, of which the last 7,332 gained little or nothing. It had gone on from a lower site that was found after it first ended.", "r²SCAN": {"lowest_site": {"film's_bonds_changed": {"broken": {"Si–C": 3, "Si–N": 5, "Si–H": 2, "N–H": 1}, "made": {"Si–N": 5, "Si–C": 2, "Si–H": 3}}, "neighbours_Å": "N 1.87, N 1.87, N 2.23, H 2.44", "guest's_Bader_charge_e": 1.76, "cell's_moment_μB": 1.0, "guest's_Hirshfeld_moment_μB": 0.87, "highest_filled_level": {"over_the_film's_valence_edge_eV": 0.21, "share_on_the_guest": 0.7}, "lowest_empty_level": {"over_the_film's_valence_edge_eV": 1.88, "share_on_the_guest": 0.67}, "film's_strain_energy_eV": 1.33, "atoms_within_3.6_Å_of_the_guest_xyz": "N -0.43 1.60 -0.87; N 0.78 0.30 1.68; N -1.79 -1.10 0.76; H 1.71 1.73 -0.12; H 0.58 -2.18 1.13; H -0.45 -0.43 -2.54; H -1.57 -2.06 0.47; H -0.21 -2.00 -1.74; Si 0.76 -1.30 2.33; Si -1.77 2.30 0.08; C -0.35 -1.52 -2.72; Si -3.25 -0.63 -0.28; H 1.72 -2.87 -0.40; H 2.65 -0.60 -1.99; Si 0.95 1.43 3.01; Si -2.14 -1.08 2.54; C -3.26 1.24 -0.59; Si -0.80 2.71 -2.19"}, "highest_top": {"distance_from_the_lowest_site_Å": 6.7, "film's_bonds_changed_since_then": {"broken": {"Si–N": 3}, "made": {"Si–N": 3}}, "neighbours_Å": "N 1.92, N 2.09, H 2.18, H 2.39", "guest's_Bader_charge_e": 1.77, "cell's_moment_μB": 1.0, "guest's_Hirshfeld_moment_μB": 0.95, "lowest_empty_level": {"over_the_film's_valence_edge_eV": -0.07, "share_on_the_guest": 0.6}, "film's_strain_energy_eV": 2.81, "atoms_within_3.6_Å_of_the_guest_xyz": "N -0.03 0.06 1.92; N 1.76 -0.30 -1.09; H -0.60 0.63 -2.00; H -1.84 -0.64 -1.39; Si 2.46 0.51 0.21; C -1.25 -0.24 -2.23; H 0.94 2.37 0.96; C 1.77 2.18 0.26; H -2.88 0.03 1.54; N 2.92 -0.35 1.57; Si -0.07 -1.43 3.02; H 0.69 -3.09 1.35; Si 0.04 1.58 3.09; Si 1.41 2.88 -1.49"}, "hops": [{"top_eV": 2.69, "neighbours_at_the_top_Å": "H 1.73, N 1.89, N 2.17, H 2.23", "next_site_eV": 2.23, "neighbours_there_Å": "H 1.74, N 1.90, N 1.97, H 1.98", "guest_moves_Å": 3.0, "film's_largest_move_Å": 1.0, "lesser_sites_passed": 1}, {"top_eV": 4.12, "neighbours_at_the_top_Å": "N 1.81, H 1.93, H 2.25, N 2.59", "next_site_eV": 3.44, "neighbours_there_Å": "H 1.89, N 1.90, N 1.95, C 2.59", "guest_moves_Å": 2.2, "film's_largest_move_Å": 0.6}, {"top_eV": 3.78, "neighbours_at_the_top_Å": "H 1.89, N 1.91, N 1.99, C 2.54", "next_site_eV": 3.57, "neighbours_there_Å": "N 1.84, N 2.19, H 2.21, H 2.31", "guest_moves_Å": 1.1, "film's_largest_move_Å": 0.9, "lesser_sites_passed": 2}, {"top_eV": 4.12, "neighbours_at_the_top_Å": "N 1.92, N 2.09, H 2.18, H 2.39", "next_site_eV": 1.07, "neighbours_there_Å": "N 1.92, N 2.03, H 2.10, N 2.32", "guest_moves_Å": 3.7, "film's_largest_move_Å": 1.2}, {"top_eV": 3.37, "neighbours_at_the_top_Å": "N 1.85, H 2.03, N 2.11", "next_site_eV": 3.29, "neighbours_there_Å": "H 1.82, N 1.88, N 2.25, C 2.58", "guest_moves_Å": 2.7, "film's_largest_move_Å": 0.8, "lesser_sites_passed": 1}], "film's_bonds_changed_at_the_end": {"broken": {"Si–N": 2, "Si–C": 1}, "made": {"Si–N": 3}}, "lasting_change_in_the_film_eV": 2.84}}, "cell 2": {"search": "6 paths that a learned potential proposed, 317 pulls (66 of them drawing together atoms of the film that had lost a bond) and 9 bands met 140 sites and 45 converged saddles, in 12,277 force calls, of which the last 7,231 gained little or nothing.", "r²SCAN": {"lowest_site": {"film's_bonds_changed": {"broken": {"Si–N": 2, "Si–C": 1}}, "neighbours_Å": "H 2.03, N 2.06, N 2.08, N 2.38, C 2.42, Si 2.48, Si 2.52, N 2.80", "guest's_Bader_charge_e": 1.59, "cell's_moment_μB": 1.0, "guest's_Hirshfeld_moment_μB": 0.65, "highest_filled_level": {"over_the_film's_valence_edge_eV": 0.07, "share_on_the_guest": 0.49}, "lowest_empty_level": {"over_the_film's_valence_edge_eV": 1.27, "share_on_the_guest": 0.67}, "film's_strain_energy_eV": 2.92, "atoms_within_3.6_Å_of_the_guest_xyz": "H -0.81 1.81 -0.45; N -1.22 -0.33 -1.63; N 0.04 -2.07 0.24; N 1.98 -0.84 -1.01; C 1.75 -0.27 1.65; Si 2.46 0.33 0.15; Si -1.19 -0.45 2.17; Si -1.00 1.36 -1.92; N 0.72 1.29 -2.38; Si 0.96 -1.95 1.81; Si 1.23 -2.47 -1.00; Si 1.34 -0.39 -2.59; Si -1.70 -2.67 0.42; N -2.54 -1.50 1.44; Si -1.32 -1.91 -2.38; H -1.97 2.26 1.54; H -3.06 1.65 0.31; H 0.27 1.37 3.21; C 0.58 -2.23 -2.74; C -0.28 -1.84 3.08"}, "highest_top": {"distance_from_the_lowest_site_Å": 5.6, "film's_bonds_changed_since_then": {"broken": {"Si–C": 1}, "made": {"Si–N": 2, "Si–C": 1}}, "neighbours_Å": "H 1.74, H 1.90, C 2.09, N 2.34", "guest's_Bader_charge_e": 1.57, "cell's_moment_μB": 1.0, "guest's_Hirshfeld_moment_μB": 0.92, "highest_filled_level": {"over_the_film's_valence_edge_eV": -0.13, "share_on_the_guest": 0.73}, "lowest_empty_level": {"over_the_film's_valence_edge_eV": 1.48, "share_on_the_guest": 0.68}, "film's_strain_energy_eV": 5.22, "atoms_within_3.6_Å_of_the_guest_xyz": "H 0.01 -1.69 -0.41; H 1.47 0.90 -0.81; C 1.04 0.66 1.69; H 0.18 1.38 1.70; N -0.19 -1.44 -1.66; N -1.24 0.86 -1.79; Si 2.32 1.28 0.45; H -2.18 0.51 -1.58; H -1.94 -1.54 1.21; Si 1.32 -2.28 0.97; Si -0.48 -0.28 -2.97; H 2.52 -1.74 -0.98; H 1.61 0.91 -2.94; C 2.05 -2.71 -0.79"}, "hops": [{"top_eV": 2.43, "neighbours_at_the_top_Å": "N 1.74, H 2.10, H 2.23, N 2.35, Si 2.42, N 2.54", "next_site_eV": 0.63, "neighbours_there_Å": "N 1.94, N 1.95, H 2.21, C 2.27, H 2.37", "guest_moves_Å": 4.0, "film's_largest_move_Å": 1.2, "lesser_sites_passed": 4}, {"top_eV": 2.93, "neighbours_at_the_top_Å": "H 1.82, N 2.14, H 2.15, N 2.74", "next_site_eV": 1.8, "neighbours_there_Å": "H 1.94, C 2.05, N 2.35, N 2.54, Si 2.62", "guest_moves_Å": 3.6, "film's_largest_move_Å": 1.2, "lesser_sites_passed": 4}, {"top_eV": 3.0, "neighbours_at_the_top_Å": "H 1.74, H 1.90, C 2.09, N 2.34", "next_site_eV": 1.39, "neighbours_there_Å": "H 1.86, H 1.90, N 2.02, C 2.24, N 2.27", "guest_moves_Å": 0.3, "film's_largest_move_Å": 3.2}, {"top_eV": 2.6, "neighbours_at_the_top_Å": "H 1.74, N 1.92, H 2.11, N 2.25, H 2.35, Si 3.09", "next_site_eV": 0.49, "neighbours_there_Å": "H 1.75, N 1.93, N 2.02, N 2.23", "guest_moves_Å": 2.8, "film's_largest_move_Å": 3.1, "lesser_sites_passed": 2}, {"top_eV": 2.81, "neighbours_at_the_top_Å": "H 1.82, N 2.25, N 2.41, H 2.46, N 2.54, N 2.62, Si 2.64", "next_site_eV": 1.13, "neighbours_there_Å": "N 1.84, N 2.07, N 2.13, Si 2.50", "guest_moves_Å": 2.1, "film's_largest_move_Å": 2.1, "lesser_sites_passed": 2}, {"top_eV": 2.69, "neighbours_at_the_top_Å": "N 1.80, N 2.08, Si 2.39, N 2.44, N 2.83", "next_site_eV": 1.99, "neighbours_there_Å": "N 1.80, N 2.17, N 2.29, Si 2.38, C 2.43, Si 2.61", "guest_moves_Å": 1.5, "film's_largest_move_Å": 1.4}], "film's_bonds_changed_at_the_end": {"broken": {"Si–N": 1, "Si–C": 1}, "made": {"Si–N": 3, "Si–C": 1}}, "lasting_change_in_the_film_eV": -0.54}}}, "doubts": ["Some of these results are doubtful; see the notes after them."], "notes_on_the_results": {"doubts": ["At the lowest site in cell 1, the guest binds to or undoes a flaw of the cell's own (C with 5 bonds, N with 2 bonds), which may hold some of the charge, and may be rarer in a real film.", "In cell 1 the guest leaves the film damaged, so a lower way probably exists, which may be a collective one.", "At the lowest site in cell 2, the guest binds to or undoes a flaw of the cell's own (N with 4 bonds, Si with 5 bonds), which may hold some of the charge, and may be rarer in a real film.", "In the single step over the highest top in cell 2, one of the film's atoms moves 3.2 Å, and the guest only 0.3 Å. That may be what frees the guest, or a lower chain may avoid it."]}, "run_times": ["further relaxations at one charge, in r²SCAN at the searches' cutoff, in our DFT code, 2 runs (133 atoms): 103 to 148 s each on one H100.", "a stretch of the search for hops, in r²SCAN at the searches' cutoff, in our DFT code, 7 runs (133 atoms): 866 to 4,258 s each on one H100.", "searches for saddles and their ends with a learned potential, and not DFT, 6 runs (133 atoms): 455 to 775 s each on one shared H100.", "saddles from proposed paths, in r²SCAN at the searches' cutoff, in our DFT code, 3 runs (133 atoms): 370 to 482 s each on one H100.", "bands that could complete a lower chain, in r²SCAN at the searches' cutoff, in our DFT code, 2 runs (133 atoms): 86 to 139 s each on one H100.", "relaxations of the film with the guest taken out, in r²SCAN at the searches' cutoff, in our DFT code, 3 runs (132 atoms): 150 to 308 s each on 4 vCPUs (AMD EPYC 9755).", "single points in r²SCAN, with the search for lower states, in our DFT code, 9 runs (132 to 133 atoms): 44 to 1,294 s each on 8 vCPUs (AMD EPYC 9755).", "single points in r²SCAN, then r²SCAN+rVV10, then PBEsol, with the search for lower states, in our DFT code, 6 runs (133 atoms): 174 to 363 s each on 8 vCPUs (AMD EPYC 9755).", "single points in HSE06, then DD-PBE0, with the search for lower states, in our DFT code, 6 runs (133 atoms): 26 to 41 s each on one H100."]}